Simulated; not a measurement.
{"step": "Ti(CH3NCH2)(N(CH3)2)2(Cp)* → Ti(N(CH3)2)2(Cp)* + CH3NCH2*", "abbreviations": {"Cp": "cyclopentadienyl, C5H5"}, "face": "Al₃Ti(110)", "about": "Part of a network of reactions for the thermal atomic layer deposition of Al3Ti on itself. The slab was cut from the crystal at rev-vdW-DF2's lattice (a = 3.833, c = 8.610 Å), and is 8.1 Å thick, with its lowest 57% of atoms held and Al outermost. In rev-vdW-DF2 it had the lowest surface energy of 23 endings of 9 low-index faces that aren't polar, each in its smallest cell, at chemical potentials midway between those of the film's equilibria with its two neighbouring solids. In rev-vdW-DF2's tests of this slab with Cl, CO and an adatom, a finer k-mesh than the energies' moved an energy of adsorption by up to 0.03 eV (1.9%), a wider cell (where the site was the same) by 0.007 eV (0.5%), and more held layers by 0.07 eV (4.5%), where the percentages are of those energies' mean size.", "method": "Plane-wave PAW DFT in our DFT code. rev-vdW-DF2 made the structures and vibrations, from starts that learned potentials proposed, and r²SCAN+rVV10, optB88-vdW and RPBE are single points on those structures. optB88-vdW is close kin to rev-vdW-DF2, so their agreement shows little, and RPBE has no dispersion, so it binds large fragments too weakly. A star marks what is adsorbed. Each fragment is alone in its cell on a clean face, where a film that grows is crowded and rough. Energies are electronic, with no zero-point energy unless they say so. The slab is Al88Ti24, with its lowest 64 atoms held, in a cell of 1.87 nm² by 27.5 Å, with a dipole correction. Its k-mesh is 2×2 shifted for structures and 2×2 shifted for energies, which are extrapolated from a Gaussian smearing of 0.2 eV. Each energy had a search for lower electronic states. rev-vdW-DF2's also tested for a magnet, and the other methods have spin only where it found one. Wavenumbers are with the slab held still, so by the reduced mass the stretch of a bond to one of its atoms is too low, by up to about half where that atom is much the lighter. Reactants and products are each at their lowest found, and apart, from runs that aren't among those timed here. Atoms count as bonded within 1.22 times the sum of their covalent radii plus 0.1 Å, and hollows of different stacking aren't told apart.", "search": "The learned potential PET-MAD began 18 scans and 40 guesses with the bonds half made, and refined the lowest, which it also tried at 24 other places. Another learned potential climbed from 32 copies of the lowest tops. DFT tried 4 of the lowest paths, and a lower one may exist. Moves between sites and conformers are taken to be faster than the step. One calculator jumped between all these structures, which is the likely cause of any warning on its trajectory's energy.", "known_errors": ["Against 15 barriers of small molecules on Ru, Rh, Ir and NiAl, derived from measurements (three are those of functionals that match molecular beams, one of them RPBE), the mean absolute error was 0.41 eV (46% of the mean size) in rev-vdW-DF2, 0.50 (55%) in r²SCAN+rVV10, 0.35 (39%) in optB88-vdW and 0.16 (18%) in RPBE. On average rev-vdW-DF2 put the 7 from the gas 0.56 eV (77%) too low, the 5 splittings on the surface 0.29 eV (31%) too low and the 3 recombinations 0.28 eV (22%) too high. In rev-vdW-DF2, 29 differences between them of over 0.2 eV (0.87 on average) were 58% off, and 86% had the right sign. So rev-vdW-DF2 missed our pass mark (0.2 eV and 25%, with differences under 50% off and 85% right in sign). RPBE met it. Trends between faces are barely tested. No measured case had a halogen, a precursor or a large ligand, or was on Mo or a silicide.", "In all 26 whole reactions that were checked against tabulated enthalpies (of metal halides, carbonyls and RuO₄), all four methods put the way from the gaseous precursor to the film too far uphill, by a mean 1.6 to 1.9 eV a molecule (47% to 57% of the mean size). Their spread doesn't show this error, and how it's shared among the steps is unknown.", "A random 162 steps were searched again on PET-MAD alone, about three times as hard and from another seed. In rev-vdW-DF2 its top was over 0.1 eV lower (about 14% of a typical barrier) in 24, and that much higher in 11. Only 10 of the lower ones were converged saddles that lead to the products, and those were at most 0.5 eV lower.", "As a test of the program alone, VASP made r²SCAN+rVV10 single points on the same structures for 1099 steps of smaller fragments without spin. Its barriers differed from our DFT code's by a mean 0.004 eV (0.6% of their mean size), and by at most 0.03."], "outcome": "The top is a saddle that was converged on DFT's forces, with a negative curvature along its mode. DFT relaxations from its two sides gave the structures before and after it. Those could stop at 0.05 eV/Å, so either may be a shelf and no true minimum.", "top_above_the_reactants_eV": {"rev-vdW-DF2": 0.55, "r²SCAN+rVV10": 0.43, "optB88-vdW": 0.54, "RPBE": 0.57, "range": "0.14 eV, 27% of their mean size (0.12 eV without RPBE)"}, "reaction_energy_eV": {"rev-vdW-DF2": -1.08, "r²SCAN+rVV10": -1.02, "optB88-vdW": -0.99, "RPBE": -0.95, "range": "0.13 eV, 13% of their mean size (0.09 eV without RPBE)", "signs": "agree"}, "rates": {"about": "By transition-state theory, at kT/h over the highest in free energy of the top and the two sides, with no tunnelling, diffusion or count of equivalent paths. Where two fragments meet, a constant is per site, and is to be multiplied by both coverages. The adsorbate's atoms vibrate harmonically on a rigid slab, with imaginary modes and those under 50 cm⁻¹ raised to that, which understates the entropy of what is loosely bound.", "°C": [200, 300, 400], "forward": {"rev-vdW-DF2_zero_point_change_to_the_top_eV": -0.02, "rev-vdW-DF2_prefactor_over_the_top_at_300_°C_per_s": "1.9e+12", "log10_rate_constant_per_s": {"rev-vdW-DF2": [6.6, 7.6, 8.3], "r²SCAN+rVV10": [7.9, 8.6, 9.2], "optB88-vdW": [6.7, 7.7, 8.4], "RPBE": [6.4, 7.4, 8.1], "range": [1.5, 1.2, 1.1], "range_without_RPBE": [1.3, 1.0, 0.9]}}, "backward": {"rev-vdW-DF2_zero_point_change_to_the_top_eV": -0.03, "rev-vdW-DF2_prefactor_over_the_top_at_300_°C_per_s": "2.9e+12", "log10_rate_constant_per_s": {"rev-vdW-DF2": [-4.6, -1.6, 0.5], "r²SCAN+rVV10": [-2.7, 0.0, 1.8], "optB88-vdW": [-3.5, -0.7, 1.2], "RPBE": [-3.4, -0.6, 1.3], "range": [1.9, 1.6, 1.3], "range_without_RPBE": [1.9, 1.6, 1.3]}}}, "in_rev-vdW-DF2": {"apart": {"Ti(CH3NCH2)(N(CH3)2)2(Cp)*": "C to 1 Al; N to 1 Al (×3)", "Ti(N(CH3)2)2(Cp)*": "Ti to 4 Al and 1 Ti; N to 1 Al (×2)", "CH3NCH2*": "C to 1 Al; N to 1 Al and 1 Ti"}, "along_the_path": {"before": {"eV_against_the_top_on_the_structures_mesh": -0.47, "parting_Ti1–N5_Å": 2.19, "bonded": "C to 1 Al; N to 1 Al (×3)"}, "top": {"eV_against_the_top_on_the_structures_mesh": 0.0, "parting_Ti1–N5_Å": 2.87, "bonded": "Ti to 2 Al; C to 1 Al; N to 1 Al (×3)"}, "after": {"eV_against_the_top_on_the_structures_mesh": -0.19, "parting_Ti1–N5_Å": 3.98, "bonded": "Ti to 2 Al; C to 1 Al and 1 Ti; H to 1 Ti; N to 1 Al (×3)"}}, "at_the_top": {"bonds_to_the_slab_Å": {"Ti1–Al(s)": [3.19, 3.24], "C2–Al(s)": [2.02], "N5–Al(s)": [1.89], "N14–Al(s)": [2.02], "N23–Al(s)": [2.06]}, "own_bonds_Å": {"C2–N5": 1.48, "N5–C6": 1.47, "Ti1–N14": 2.22, "C10–N14": 1.47, "N14–C15": 1.48, "Ti1–N23": 2.19, "C19–N23": 1.48, "N23–C24": 1.48, "Ti1–C28": 2.42, "Ti1–C30": 2.41, "C28–C30": 1.41, "Ti1–C32": 2.37, "C30–C32": 1.42, "Ti1–C34": 2.36, "C32–C34": 1.42, "Ti1–C36": 2.39, "C28–C36": 1.42, "C34–C36": 1.41}, "bader_charge_e": -2.0, "bader_charges_e": {"Ti1": 1.59, "C2": -0.42, "N5": -1.33, "C6": 0.3, "C10": 0.29, "N14": -1.33, "C15": 0.29, "C19": 0.29, "N23": -1.31, "C24": 0.29, "C28": -0.12, "C30": -0.12, "C32": -0.14, "C34": -0.14, "C36": -0.15}, "work_function_eV": {"clean": 4.31, "with_it": 3.58}, "moment_of_the_cell_μB": 0.98, "largest_move_of_a_slab_atom_Å": 0.39, "wavenumbers_cm-1": "39i 55 68 72 92 105 123 147 162 167 189 196 209 211 221 224 230 236 249 260 271 280 293 308 312 323 328 339 406 416 447 468 480 503 546 578 586 590 787 794 809 828 835 876 878 880 881 897 1002 1008 1010 1028 1030 1054 1055 1065 1065 1079 1083 1089 1090 1107 1112 1130 1140 1185 1187 1188 1254 1368 1374 1376 1378 1381 1391 1400 1404 1408 1410 1420 1421 1425 1431 1435 1441 1443 1449 1456 1459 2538 2758 2805 2827 2858 2888 2890 2922 2928 2933 2939 2942 2972 2998 3011 3013 3064 3141 3146 3159 3163 3175", "structure_Å": "Ti1 0.00 0.00 2.63; C2 -2.24 -2.57 1.41; H3 -2.59 -3.61 1.10; H4 -2.93 -2.36 2.25; N5 -0.82 -2.62 1.80; C6 -0.59 -3.75 2.71; H7 -0.93 -4.70 2.25; H8 -1.14 -3.64 3.66; H9 0.48 -3.86 2.94; C10 -1.46 2.69 2.57; H11 -2.28 2.04 2.23; H12 -1.63 3.71 2.13; H13 -1.54 2.84 3.66; N14 -0.14 2.17 2.17; C15 0.86 3.15 2.66; H16 0.51 4.18 2.46; H17 1.80 3.04 2.11; H18 1.05 3.05 3.74; C19 3.18 0.74 2.87; H20 3.13 0.74 3.97; H21 4.19 0.40 2.58; H22 3.07 1.77 2.51; N23 2.16 -0.16 2.28; C24 2.56 -1.53 2.63; H25 1.88 -2.27 2.19; H26 3.57 -1.76 2.25; H27 2.59 -1.66 3.73; C28 -0.32 0.92 4.84; H29 -0.16 1.98 5.04; C30 0.65 -0.09 4.94; H31 1.69 0.05 5.24; C32 0.05 -1.32 4.59; H33 0.54 -2.29 4.58; C34 -1.31 -1.07 4.28; H35 -2.06 -1.80 3.99; C36 -1.54 0.32 4.43; H37 -2.49 0.83 4.26; Al(s) 0.08 2.04 0.17; Al(s) 2.20 0.21 0.25; Al(s) -2.60 -1.12 0.04; Al(s) -0.06 -2.90 0.09"}}, "notes": ["Whatever has over nine atoms other than H is in a wider cell than the rest. Each energy is taken against its own cell's clean slab."], "doubts": ["Some of these results are doubtful; see the notes after them."], "notes_on_the_results": {"doubts": ["Ti(CH3NCH2)(N(CH3)2)2(Cp)* has a moment in r²SCAN+rVV10 that differs from rev-vdW-DF2's by over 2 μB, so that energy may include the slab's own magnetism.", "Ti(N(CH3)2)2(Cp)* has a moment in r²SCAN+rVV10 that differs from rev-vdW-DF2's by over 2 μB, so that energy may include the slab's own magnetism."]}, "run_times": ["a search for a fragment's poses with the learned potential PET-MAD (149 atoms): 1,976 s on 16 vCPUs (AMD EPYC).", "a search for a step's saddles with the learned potential PET-MAD (149 atoms): 3,514 s on 16 vCPUs (Intel Xeon).", "rev-vdW-DF2 search for a saddle and its ends in our DFT code, with the learned potential PET-MAD choosing the steps, 2 runs (149 atoms): 2,062 to 4,753 s each on 16 vCPUs (AMD EPYC).", "rev-vdW-DF2 relaxation of a slab in our DFT code (112 atoms): 39 s on 16 vCPUs (AMD EPYC).", "rev-vdW-DF2 single point on a slab in our DFT code, with a search for lower electronic states, 3 runs (112 to 149 atoms): 21 to 200 s each on 16 vCPUs (AMD EPYC).", "r²SCAN+rVV10 single point on a slab in our DFT code, with a search for lower electronic states, 2 runs (112 to 149 atoms): 121 to 1,418 s each on 16 vCPUs (AMD EPYC).", "optB88-vdW single point on a slab in our DFT code, with a search for lower electronic states, 2 runs (112 to 149 atoms): 41 to 263 s each on 16 vCPUs (AMD EPYC).", "RPBE single point on a slab in our DFT code, with a search for lower electronic states, 2 runs (112 to 149 atoms): 27 to 216 s each on 16 vCPUs (AMD EPYC, Intel Xeon).", "searches for saddles and their ends with a learned potential, and not DFT (149 atoms): 30 s on one shared H100.", "rev-vdW-DF2 force constants of an adsorbate by finite differences in our DFT code, 7 runs (149 atoms): 1,069 to 1,736 s each on 16 vCPUs (AMD EPYC, Intel Xeon)."]}